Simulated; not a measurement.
{"what": "The least recoil energy that knocks WF off a surface, as in sputtering and in the ion step of plasma atomic layer etching", "surface": "bare W(110), then modified (added F: 24 in the cell, or 28.3 per nm²)", "kick": "It's given to the group WF, led by its W, with ligands that it shared with its neighbours, along the outward normal. All its atoms get the same velocity, whereas a real collision usually hits one. Of a recoil of the W alone, only 91% would be the motion of the group as a whole, so its threshold could be quite different.", "series": "Other records change the material, its ending, the modifier, its coverage, the kicked atoms or the angle.", "method": "Born–Oppenheimer molecular dynamics in plane-wave PAW DFT, with r²SCAN in VASP, a cutoff of 400 eV and no dipole correction. It has a shifted 2×2 mesh, Gaussian smearing of 0.2 eV, whose free energy it follows, and the PAW files F and W.", "search": "The kicked atoms are given one common velocity, and the rest start still, at 0 K. Velocity Verlet moves them on VASP's forces, with no thermostat and a time step that keeps each move under about 0.1 Å. As bonds stretch, the electrons are solved again from spin-polarised starts, and a lower state is taken. A trial near the threshold then goes back to about where that state became the lower. The energy that it still gains is added to the outward motion of the kicked atoms and their ligands. A trial ends once the leading atom has turned back, or has come clear, with whatever it carries, by 2.5 Å more than the covalent radii's sum and at least 4 Å, or by 0.8 Å less once it's over the whole slab and pulled by under 0.2 eV/Å. One that does neither in 1.6 ps or 700 steps, or that nears the slab's next image, counts as not leaving. One that is clear counts as leaving if it has energy to spare. That is its kinetic energy along the normal, less the binding that remains and the numerical drift of the total energy, of which a hot molecule, or one with atoms that weren't kicked, is charged only its rise's share. The binding comes from the slab and the fragment calculated apart, each neutral and as it stands. Kicks are tried until one that takes it off and one that doesn't lie within 6%. That assumes that a stronger kick never does less, which can fail where the atom runs into others or can take them with it.", "limits": "This is one site and one direction, and counts only the first flight. What leaves is taken to be neutral, and the electrons stay in their lowest state that was found. Their total spin is free to change, which a real flight may be too quick for, and would then cost more. There are no vibrations, which would spread the threshold, and no spin–orbit coupling, which would lower it for a heavy open-shell atom. It isn't the ion energy at which sputtering begins, since an ion passes on only part of its energy, and that has to be turned outwards.", "check_against_measurements": "Three thresholds in r²SCAN were checked against electron-beam damage. A threshold's largest part is the energy to free an atom, which was checked by 24 elements' cohesive energies, without zero-point or spin–orbit terms. In r²SCAN those are a mean of 0.36 eV (6%) off, and the differences between elements 0.51 eV (25%), of which 94% have the right sign. The three thresholds meet the marks that were set beforehand, but those differences miss theirs, of 20%, so a comparison between elemental solids is rough. W's own cohesive energy is 8.06 eV, 9.4% under the measured one (Kittel, 2005). Its bonds to other elements weren't checked.", "slab": "W₆₀F₂₄, over 85 Å². The slab was cut from the bulk crystal, with 5 atomic layers. The lowest 2 are held at the bulk's places. The modified layer is the lowest, in r²SCAN+rVV10 in our DFT code, of those that learned potentials proposed after 18,652 trial structures. A plasma leaves a layer that is less ordered, and often thicker. Its lattice is r²SCAN+rVV10's, from our DFT code. Its free atoms were relaxed in r²SCAN in VASP, to a largest force of 0.03 eV/Å.", "threshold_in_r²SCAN": {"no_threshold": "The search was stopped before any trial had given a result, for want of computing time."}, "the_kicked_atoms": {"about": "In r²SCAN, before the kick. Bonds are judged by distance, up to 1.25 times the covalent radii's sum, but none is counted between a compound's cations, and only one for an H on a non-metal. Bader's charges scatter by about 0.1 e between like atoms.", "kicked_mass_Da": 202.8, "depth_of_the_W_under_the_highest_atom_Å": 6.02, "bonds_to_the_rest_Å": {"W–W": [2.58, 2.61, 2.77, 2.77, 2.82, 3.05, 3.06, 3.14], "W–F": [2.16, 2.17], "F–W": [2.05]}, "bonds_within_the_group_Å": {"W–F": [2.05]}, "in_the_way": "Going straight, a kicked W would pass 1.56 Å from F 44. They're 2.17 Å apart at rest, and their covalent radii sum to 2.19. So it probably has to squeeze past, and the threshold may not be a measure of its bonds alone.", "Bader_charges_e": {"the_kicked_W": 0.7, "the_whole_group": 0.09, "mean_of_the_atoms_that_hold_it": {"F": -0.65, "W": 0.42}}}, "frozen_removal_energy": {"about": "The energy to take the kicked atoms far away with every atom frozen, theirs and the slab's, as single points on the r²SCAN structure. The slab and the free atoms are each neutral, and each the lowest that a few starting spins led to. The other methods start from r²SCAN's electronic states, and only rVV10 has long-range dispersion. Nothing relaxes, so it's more than a desorption energy.", "eV": {"r²SCAN": 10.25, "r²SCAN+rVV10": 10.8, "PBEsol": 11.27, "RPBE": 8.68}, "the_methods": "agree that it costs energy", "spread_eV": 2.59, "spread_%_of_r²SCAN's": 25.3, "moments_in_r²SCAN_μB": {"free WF": 5, "the slab that is left": 0.0}}, "tests_of_the_method": {"The frozen removal energy in r²SCAN on a shifted 4×4 mesh": {"eV": 10.19, "difference_eV": -0.07, "difference_%": -0.7}}, "structure": {"about": "In Å, with atoms counted from 0.", "cell": [[10.485, 0.0, 0.0], [-3.813, 8.088, 0.0], [0.0, 0.0, 28.8]], "symbols": ["W", "W", "W", "W", "W", "W", "W", "W", "W", "W", "W", "W", "W", "W", "W", "W", "W", "W", "W", "W", "W", "W", "W", "W", "W", "W", "W", "W", "W", "W", "W", "W", "W", "W", "W", "W", "W", "W", "W", "W", "W", "W", "F", "F", "F", "F", "F", "F", "F", "F", "F", "F", "W", "W", "W", "W", "W", "W", "W", "W", "W", "W", "W", "W", "W", "W", "W", "W", "W", "W", "F", "F", "F", "F", "F", "F", "F", "F", "F", "F", "F", "F", "F", "F"], "positions": [[-0.477, 4.718, 2.0], [0.0, 7.414, 2.0], [1.43, 0.674, 2.0], [1.906, 3.37, 2.0], [2.383, 6.066, 2.0], [4.289, 2.022, 2.0], [4.766, 4.718, 2.0], [5.242, 7.414, 2.0], [6.672, 0.674, 2.0], [7.149, 3.37, 2.0], [-2.86, 6.066, 2.0], [-0.953, 2.022, 2.0], [0.953, 5.392, 4.235], [5.242, 0.0, 4.235], [2.86, 1.348, 4.235], [3.336, 4.044, 4.235], [3.813, 6.74, 4.235], [5.719, 2.696, 4.235], [6.196, 5.392, 4.235], [0.0, 0.0, 4.235], [8.102, 1.348, 4.235], [-1.906, 4.044, 4.235], [-1.43, 6.74, 4.235], [0.477, 2.696, 4.235], [2.393, 6.062, 6.468], [6.668, 0.666, 6.467], [4.284, 2.023, 6.444], [4.763, 4.718, 6.451], [5.238, 7.418, 6.479], [7.15, 3.364, 6.477], [3.804, 6.715, 8.728], [8.117, 1.345, 8.692], [5.723, 2.7, 8.68], [6.181, 5.39, 8.686], [-0.004, 0.002, 8.688], [-1.902, 4.021, 8.713], [5.788, 9.983, 10.805], [4.195, 1.91, 14.979], [7.009, 3.316, 10.961], [-2.88, 6.065, 10.77], [1.493, 0.684, 10.838], [-0.469, 4.714, 10.878], [8.488, 10.037, 12.506], [1.264, -0.716, 12.314], [-2.149, 4.684, 12.275], [3.249, 0.382, 14.594], [4.865, 8.475, 11.742], [2.648, 2.919, 14.973], [0.651, 4.057, 12.522], [4.363, 2.196, 13.076], [5.155, 3.459, 15.225], [0.489, 6.253, 11.835], [7.635, 6.062, 6.468], [11.91, 0.666, 6.467], [9.526, 2.023, 6.444], [10.006, 4.718, 6.451], [10.481, 7.418, 6.479], [12.392, 3.364, 6.477], [9.046, 6.715, 8.728], [13.359, 1.345, 8.692], [10.966, 2.7, 8.68], [11.423, 5.39, 8.686], [5.239, 0.002, 8.688], [3.34, 4.021, 8.713], [11.031, 9.983, 10.805], [9.437, 1.909, 14.979], [12.251, 3.316, 10.961], [2.362, 6.065, 10.77], [6.735, 0.684, 10.838], [4.774, 4.714, 10.878], [13.73, 10.037, 12.506], [6.507, -0.716, 12.314], [8.491, 0.381, 14.593], [10.107, 8.475, 11.742], [11.008, 0.94, 14.94], [7.89, 2.919, 14.972], [5.894, 4.057, 12.522], [9.606, 2.196, 13.076], [10.397, 3.459, 15.224], [5.732, 6.253, 11.835], [9.278, 1.627, 16.785], [4.035, 1.626, 16.786], [3.094, 4.684, 12.275], [5.766, 0.94, 14.94]], "held_atoms": [0, 1, 2, 3, 4, 5, 6, 7, 8, 9, 10, 11, 12, 13, 14, 15, 16, 17, 18, 19, 20, 21, 22, 23], "kicked_atoms": [39, 43], "direction_of_the_kick": [0, 0, 1]}, "run_times": ["r²SCAN relaxation in VASP (84 atoms): 3,976 s on 32 vCPUs (Intel Xeon).", "single point in VASP (r²SCAN), 4 runs (82 to 84 atoms): 424 to 1,430 s each on 32 vCPUs (AMD EPYC, Intel Xeon).", "single points of a free atom or molecule in VASP, in several spin states (r²SCAN) (2 atoms): 239 s on 16 vCPUs (AMD EPYC).", "single points in VASP (r²SCAN, r²SCAN+rVV10, PBEsol, RPBE), 2 runs (82 to 84 atoms): 659 to 817 s each on 32 vCPUs (AMD EPYC).", "single points of a free atom or molecule in VASP, in several spin states (r²SCAN, r²SCAN+rVV10, PBEsol, RPBE) (2 atoms): 319 s on 16 vCPUs (AMD EPYC).", "r²SCAN single point in VASP, with Bader's charges by critic2 (84 atoms): 528 s on 32 vCPUs (AMD EPYC)."]}